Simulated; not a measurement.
{"formula": "GeP2Se6", "space_group": "R3", "property": "electronic permittivity and Born charges", "method": {"name": "HSE06 perturbation theory, with the ions held, on the structure from r²SCAN+rVV10", "program": "dft", "known_error": "In our tests of HSE06 on 19 crystals without moments, the electronic permittivity was typically 2% from the measured one, and at worst 35% too low."}, "notes": ["The indices and the reflectance, at normal incidence, hold well below the gap and above the vibrations, and the polarisability is by Clausius and Mossotti's relation. A single permittivity is a mean over directions, and the single index and the reflectance follow from the mean electronic permittivity. The principal indices are listed lowest first, and the birefringence is their spread.", "Tensors have x along a and y in the plane of a and b, and a Born tensor is that of the atom at its site's listed position, with a row for each direction of the field. An element's sites are numbered in the structure's order.", "The structure's stability wasn't tested in HSE06."], "caution": "Some of these results are doubtful; see the notes after them.", "structure": {"cell": {"a": 6.245, "c": 19.825}, "sites": [["Ge", "3a", 0, 0, 0], ["P", "3a", 0, 0, 0.2759], ["P", "3a", 0, 0, 0.3878], ["Se", "9b", 0.0048, 0.3181, 0.084], ["Se", "9b", 0.005, 0.6907, 0.9147]], "relaxed_in": "r²SCAN+rVV10", "starting_structure": "a calculated one from the Alexandria database"}, "values": {"electronic_permittivity": 8.51, "refractive_index": 2.92, "principal_refractive_indices": [2.486, 3.112, 3.112], "birefringence": 0.626, "reflectance_below_the_gap": 0.24, "electronic_polarisability_Å3_per_formula_unit": 38.1, "electronic_permittivity_tensor": [[9.68, 0, 0], [0, 9.68, 0], [0, 0, 6.18]], "born_charges_e": [{"site": "Ge", "mean": 4.15, "tensor": [[4.74, 0.02, 0], [-0.02, 4.74, 0], [0, 0, 2.97]]}, {"site": "P1", "mean": 1.77, "tensor": [[2.44, 1.11, 0], [-1.11, 2.44, 0], [0, 0, 0.42]]}, {"site": "P2", "mean": 1.73, "tensor": [[2.39, -1.12, 0], [1.12, 2.39, 0], [0, 0, 0.41]]}, {"site": "Se1", "mean": -1.3, "tensor": [[-1.26, -0.01, 0.18], [-0.08, -1.97, -0.31], [0.09, -0.31, -0.68]]}, {"site": "Se2", "mean": -1.25, "tensor": [[-1.74, 0.2, 0.1], [0.28, -1.41, -0.33], [0.1, -0.2, -0.59]]}]}, "ground_state": {"method": "r²SCAN+rVV10", "program": "dft", "energy_above_hull_meV_per_atom": 5, "magnetic_order": "none"}, "notes_on_the_results": {"notes": ["Where the gap without exact exchange is narrow or closed, as it is here, HSE06's electronic permittivity can be far off.", "The remaining notes are on the crystal's structure and ground state.", "At its size, the gap in r²SCAN+rVV10 is typically 20 to 40% too narrow, by our tests, and can be under half the real one."]}, "run_times": {"this_property": ["HSE06 single point (9 atoms, 50 k-points): 14 s on 16 vCPUs (AMD EPYC).", "HSE06 DFPT permittivity and Born charges with their ground state (9 atoms, 50 k-points, further k-points of its own for the field's response): 3.2 min on 32 vCPUs (AMD EPYC).", "Together these used 1.8 vCPU-hours."]}}